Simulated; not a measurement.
{"material": "amorphous SiO₂/largely crystalline HfO₂ with an oxide layer of 75% Sm and 25% Al", "family": "dipole layers between amorphous silica and largely crystalline hafnia", "design": {"dopant": "Sm", "codopant": "Al", "share": 25}, "added_cations_1e14_per_cm2": {"Al": 1.81, "Sm": 5.44}, "method": "Learned potentials made this structure. NEP89 quenched the two films, and PET-MAD relaxed them, and then, with every mass set to 25 u, melted the middle of the stack at 5000 K, held it at 3200 K for 4.5 ps, cooled it to 1400 K in 9 ps and then to 100 K, and relaxed it. r²SCAN in our DFT code at 500 eV (PAW, Γ point, dipole correction) then relaxed it for up to 12 steps, towards 0.12 eV/Å. Atoms tagged 0 stayed where the potentials put them, and those tagged 2 moved as one body. The undoped stacks' and crystalline oxides' values were calculated beforehand in our DFT code, with the same PAW files. A threshold shift is the vacuum step of a blank, which is the same stack with a layer of HfO₂, less this stack's. The learned potential is poor for open 4f shells, so it melted Y in place of Sm, and only the DFT relaxation tells the two apart. There Sm is trivalent, with its 4f electrons held in the core, so their levels are left out of the gap.", "check_against_measurements": "This method missed its check: for six elements, differences between mean shifts were 0.32 V off, where 0.25 was allowed and predicting no change gives 0.44. That supports a large change's direction, and not its size. The other quantities are unchecked. Measured with Al alone, in other stacks: +40 mV for each 10¹⁴/cm² (Suarez-Segovia et al., IEEE Electron Device Letters), and +0.12 V for 0.56 nm of its oxide (Zheng et al., IEEE Transactions on Electron Devices, 2022). No measured shift was compared for Sm.", "limits": "There is no silicon channel, gate metal or fixed charge, and the layer was put at the interface by hand. The potentials have no explicit long-range electrostatics. PET-MAD's energies favour large dipoles more than r²SCAN's do, so it probably exaggerates differences between layers. The slab's free faces can set its gap. The melt's height is fixed by an assumed volume for each oxide, which the added thickness mostly repeats.", "note": "This is one small glass. Its step scatters from glass to glass by 0.6 to 1.2 V, depending on the layer, so only the mean of many is a prediction. A state's shares are as our DFT code divides it among the atoms, and another division would give other shares.", "caution": "Some of these results are doubtful; see the notes after them.", "zero_of_the_shifts": "The blank only adds HfO₂ to HfO₂, which should shift nothing, yet its vacuum step lies 0.26 ± 0.05 V from that of the stack with no layer, for an unknown cause. So the zero of these shifts is unsure by about that much, and those from the blank were mostly more negative than the measured ones.", "threshold_shift_of_all_cells_V": {"mean": -0.41, "standard_error": 0.08, "cells": 128, "mean_from_the_stack_with_no_layer": -0.145}, "r2SCAN": {"vacuum_step_hafnia_less_silica_eV": -2.15, "slab_gap_eV": 4.006, "highest_filled_state_shares": {"Si": 0.03, "O": 0.96, "Hf": 0.0, "Sm": 0.01, "Al": 0.0}, "lowest_empty_state_shares": {"Si": 0.0, "O": 0.4, "Hf": 0.6, "Sm": 0.0, "Al": 0.0}, "threshold_shift_V": 0.545, "largest_force_left_eV_per_angstrom": 0.059, "dopants": {"Al": {"effective_coordination_number": 3.93, "oxygen_bond_angstrom": 1.772, "share_of_its_oxygens_on_Si": 0.25, "share_of_its_oxygens_on_Hf": 0.62}, "Sm": {"effective_coordination_number": 5.15, "oxygen_bond_angstrom": 2.314, "share_of_its_oxygens_on_Si": 0.56, "share_of_its_oxygens_on_Hf": 0.4}}, "Si_O_Si_bridges": 41, "oxygens_on_one_Si": 14, "O_O_bonds": 0}, "structure_from_the_learned_potentials": {"cell_angstrom": [10.5, 10.5, 29.0], "elements": "Si Si O O Si O O Si O Si Si Si O O O O Si Si O O O O Si O O O O O Si O Si O O O O O Si O Si O Si O O O O O O O O O Si O Si Si Si Si O Si O O O O O Si Si O O O O O O Si O Hf O Hf O O O O O O O O O Hf O Hf Hf O O O O O O Hf Hf O Hf Hf O O O O O O Hf Hf O Hf Hf Hf O O Hf O Hf O O Hf O Hf O O Hf Hf O Hf O O O O O O Hf O O O O Hf O Hf O O O Sm O O Sm O Sm O Al O Sm O Sm O O Al O Sm O O", "tags": "01100001000110100010110101011010010101101011100000010111000111101101010122212111112121121221121211112112222111212221222222221211222111221122111111111111111111111111", "positions_angstrom": [[4.136, 7.156, 6.256], [8.375, 10.036, 15.517], [0.139, 6.917, 14.654], [8.192, 3.64, 8.575], [0.783, 10.255, 5.908], [3.46, 0.611, 8.94], [5.888, 6.121, 8.475], [3.96, 6.468, 11.492], [10.328, 5.417, 7.853], [1.398, 2.364, 6.402], [1.23, 7.497, 5.827], [7.611, 8.014, 13.319], [8.767, 5.273, 10.684], [1.045, 3.868, 5.978], [2.977, 2.702, 10.274], [9.166, 0.664, 8.773], [3.33, 0.616, 7.333], [4.938, 7.411, 8.872], [6.413, 3.938, 16.099], [4.761, 0.127, 6.794], [6.87, 3.828, 13.288], [10.442, 7.015, 11.862], [5.347, 4.935, 7.453], [1.424, 10.396, 14.147], [4.253, 4.158, 8.362], [8.524, 9.14, 14.136], [7.31, 9.97, 7.009], [1.196, 6.194, 9.834], [9.097, 6.867, 10.913], [4.71, 5.647, 6.137], [8.686, 3.72, 10.114], [0.608, 2.029, 7.783], [0.932, 1.259, 5.273], [1.075, 0.806, 10.044], [3.703, 7.352, 7.815], [3.402, 5.202, 10.646], [5.804, 9.42, 7.078], [5.426, 3.663, 10.8], [1.249, 6.041, 11.464], [8.168, 1.87, 6.628], [10.457, 1.594, 9.199], [9.794, 10.191, 6.505], [7.467, 9.333, 16.705], [5.648, 1.711, 12.586], [2.482, 7.076, 12.018], [0.265, 6.257, 5.384], [1.03, 7.616, 7.457], [5.348, 8.243, 6.01], [2.071, 10.156, 6.927], [5.714, 8.797, 8.581], [7.937, 3.423, 7.001], [10.097, 2.921, 10.068], [8.584, 0.428, 7.252], [2.675, 1.084, 10.292], [4.042, 3.868, 9.977], [0.617, 0.796, 15.208], [6.418, 3.913, 6.824], [10.377, 4.962, 6.291], [2.784, 7.264, 5.4], [4.557, 7.505, 10.422], [9.939, 10.359, 15.965], [7.777, 2.82, 11.109], [1.671, 1.761, 19.168], [0.256, 6.779, 8.622], [6.382, 2.971, 11.947], [8.011, 7.761, 11.744], [2.973, 2.084, 6.703], [9.492, 7.461, 9.424], [0.846, 8.879, 5.057], [10.451, 2.186, 14.714], [8.918, 4.305, 6.046], [9.231, 6.314, 15.155], [3.571, 0.32, 23.879], [10.191, 7.318, 22.415], [6.057, 2.069, 22.115], [8.637, 5.568, 19.746], [6.054, 5.568, 22.122], [7.439, 3.867, 19.84], [2.369, 7.138, 19.688], [5.522, 7.186, 15.907], [3.401, 5.218, 15.078], [4.803, 7.273, 20.34], [0.805, 9.066, 22.123], [10.264, 5.558, 18.473], [0.803, 5.569, 22.128], [0.715, 7.481, 18.619], [9.767, 2.102, 18.201], [2.278, 2.069, 23.507], [6.926, 7.446, 17.455], [8.819, 3.817, 23.884], [8.78, 2.074, 21.92], [9.947, 7.318, 20.331], [9.986, 0.354, 20.232], [3.533, 2.075, 21.923], [7.413, 0.192, 19.64], [10.19, 3.818, 22.412], [3.494, 2.194, 19.766], [1.562, 0.973, 16.583], [0.648, 3.669, 18.643], [8.358, 2.035, 19.698], [6.055, 9.067, 22.12], [7.557, 7.574, 19.382], [9.893, 3.794, 20.299], [3.531, 9.066, 21.926], [3.569, 3.818, 23.882], [8.777, 5.567, 21.927], [2.277, 5.567, 23.512], [3.755, 8.926, 19.656], [4.858, 10.329, 15.321], [8.626, 9.181, 19.903], [2.276, 9.067, 23.51], [0.501, 0.319, 18.339], [8.819, 0.321, 23.874], [8.818, 7.318, 23.885], [7.526, 9.066, 23.508], [7.28, 5.534, 18.099], [10.194, 0.318, 22.407], [6.378, 3.817, 23.933], [3.528, 5.567, 21.925], [7.528, 2.069, 23.504], [3.568, 7.317, 23.88], [4.943, 0.319, 22.409], [6.38, 0.32, 23.933], [1.128, 3.816, 23.939], [3.659, 5.606, 19.833], [7.526, 5.567, 23.51], [8.632, 7.029, 16.473], [6.082, 3.94, 18.13], [1.13, 0.319, 23.933], [1.128, 7.32, 23.943], [6.378, 7.319, 23.936], [7.938, 6.564, 14.069], [4.355, 0.362, 20.13], [9.908, 9.052, 18.321], [4.94, 3.818, 22.408], [8.78, 9.064, 21.925], [4.811, 3.787, 20.108], [1.956, 9.445, 18.781], [0.806, 2.07, 22.12], [4.94, 7.316, 22.409], [4.433, 5.511, 17.943], [3.468, 6.588, 16.386], [6.92, 2.133, 18.12], [1.638, 3.707, 16.872], [6.093, 8.453, 13.532], [1.457, 8.266, 13.737], [9.498, 4.71, 15.22], [7.595, 0.935, 15.399], [5.855, 0.376, 17.287], [1.676, 7.011, 16.974], [1.279, 4.16, 14.569], [4.925, 6.078, 12.653], [4.998, 8.645, 14.872], [3.09, 0.408, 11.668], [8.117, 2.992, 14.989], [2.942, 2.482, 14.807], [5.664, 5.277, 14.424], [1.218, 4.784, 12.443], [3.331, 8.049, 14.838], [2.756, 2.368, 16.547], [4.111, 2.193, 17.733], [3.911, 0.97, 13.567], [2.288, 4.108, 19.717], [5.043, 8.867, 18.102]]}, "structure_after_r2SCAN": {"cell_angstrom": [10.5, 10.5, 29.0], "elements": "Si Si O O Si O O Si O Si Si Si O O O O Si Si O O O O Si O O O O O Si O Si O O O O O Si O Si O Si O O O O O O O O O Si O Si Si Si Si O Si O O O O O Si Si O O O O O O Si O Hf O Hf O O O O O O O O O Hf O Hf Hf O O O O O O Hf Hf O Hf Hf O O O O O O Hf Hf O Hf Hf Hf O O Hf O Hf O O Hf O Hf O O Hf Hf O Hf O O O O O O Hf O O O O Hf O Hf O O O Sm O O Sm O Sm O Al O Sm O Sm O O Al O Sm O O", "tags": "01100001000110100010110101011010010101101011100000010111000111101101010122212111112121121221121211112112222111212221222222221211222111221122111111111111111111111111", "positions_angstrom": [[4.136, 7.156, 6.256], [8.457, 9.948, 15.467], [0.13, 6.758, 14.534], [8.192, 3.64, 8.575], [0.783, 10.255, 5.908], [3.46, 0.611, 8.94], [5.888, 6.121, 8.475], [3.944, 6.448, 11.432], [10.328, 5.417, 7.853], [1.398, 2.364, 6.402], [1.23, 7.497, 5.827], [7.63, 7.998, 13.258], [8.789, 5.257, 10.673], [1.045, 3.868, 5.978], [2.996, 2.646, 10.329], [9.166, 0.664, 8.773], [3.33, 0.616, 7.333], [4.938, 7.411, 8.872], [6.365, 3.81, 16.008], [4.761, 0.127, 6.794], [6.844, 3.806, 13.139], [10.453, 7.029, 11.798], [5.347, 4.935, 7.453], [1.475, 10.484, 14.039], [4.253, 4.158, 8.362], [8.627, 9.057, 14.081], [7.31, 9.97, 7.009], [1.24, 6.22, 9.783], [9.094, 6.856, 10.875], [4.71, 5.647, 6.137], [8.729, 3.713, 10.088], [0.608, 2.029, 7.783], [0.932, 1.259, 5.273], [1.058, 0.776, 10.037], [3.703, 7.352, 7.815], [3.41, 5.154, 10.624], [5.804, 9.42, 7.078], [5.454, 3.611, 10.708], [1.236, 6.025, 11.392], [8.168, 1.87, 6.628], [10.46, 1.585, 9.189], [9.794, 10.191, 6.505], [7.579, 9.265, 16.683], [5.75, 1.607, 12.446], [2.472, 7.004, 11.993], [0.265, 6.257, 5.384], [1.03, 7.616, 7.457], [5.348, 8.243, 6.01], [2.071, 10.156, 6.927], [5.714, 8.797, 8.581], [7.937, 3.423, 7.001], [10.145, 2.933, 10.044], [8.584, 0.428, 7.252], [2.659, 1.029, 10.28], [4.037, 3.82, 9.955], [0.662, 0.838, 15.115], [6.418, 3.913, 6.824], [10.377, 4.962, 6.291], [2.784, 7.264, 5.4], [4.485, 7.533, 10.39], [10.022, 10.344, 15.871], [7.834, 2.772, 11.048], [1.724, 1.752, 19.054], [0.256, 6.779, 8.622], [6.413, 2.908, 11.826], [8.007, 7.749, 11.686], [2.973, 2.084, 6.703], [9.483, 7.457, 9.396], [0.846, 8.879, 5.057], [10.456, 2.19, 14.618], [8.918, 4.305, 6.046], [9.198, 6.265, 15.093], [3.635, 0.322, 23.714], [10.255, 7.32, 22.251], [6.121, 2.07, 21.951], [8.674, 5.571, 19.586], [6.118, 5.569, 21.958], [7.501, 3.878, 19.733], [2.426, 7.125, 19.472], [5.522, 7.221, 15.815], [3.355, 5.288, 14.963], [4.848, 7.258, 20.191], [0.869, 9.068, 21.958], [10.312, 5.55, 18.333], [0.867, 5.571, 21.964], [0.747, 7.479, 18.443], [9.844, 2.103, 18.057], [2.342, 2.071, 23.343], [6.9, 7.434, 17.381], [8.883, 3.819, 23.719], [8.844, 2.075, 21.755], [10.018, 7.327, 20.174], [10.053, 0.345, 20.082], [3.597, 2.077, 21.759], [7.484, 0.189, 19.471], [10.254, 3.82, 22.248], [3.534, 2.208, 19.624], [1.625, 1.041, 16.468], [0.706, 3.663, 18.519], [8.438, 2.055, 19.554], [6.119, 9.069, 21.955], [7.618, 7.55, 19.287], [9.945, 3.784, 20.156], [3.595, 9.068, 21.762], [3.633, 3.82, 23.717], [8.841, 5.569, 21.762], [2.341, 5.569, 23.347], [3.793, 8.915, 19.516], [4.877, 10.302, 15.283], [8.692, 9.178, 19.738], [2.34, 9.068, 23.346], [0.57, 0.318, 18.192], [8.883, 0.322, 23.709], [8.882, 7.32, 23.721], [7.59, 9.068, 23.343], [7.285, 5.521, 17.962], [10.258, 0.32, 22.242], [6.442, 3.819, 23.768], [3.592, 5.569, 21.761], [7.592, 2.071, 23.339], [3.632, 7.319, 23.716], [5.007, 0.32, 22.244], [6.444, 0.322, 23.769], [1.192, 3.818, 23.775], [3.71, 5.604, 19.668], [7.59, 5.568, 23.346], [8.644, 7.012, 16.398], [6.109, 3.917, 18.015], [1.194, 0.321, 23.769], [1.192, 7.322, 23.778], [6.442, 7.32, 23.771], [7.918, 6.536, 13.999], [4.419, 0.362, 19.941], [9.972, 9.059, 18.167], [5.004, 3.82, 22.243], [8.844, 9.066, 21.76], [4.871, 3.795, 19.962], [2.021, 9.445, 18.614], [0.87, 2.072, 21.955], [5.004, 7.318, 22.245], [4.451, 5.518, 17.779], [3.453, 6.642, 16.263], [7.052, 2.172, 18.004], [1.717, 3.752, 16.796], [6.14, 8.511, 13.465], [1.373, 8.306, 13.619], [9.422, 4.666, 15.204], [7.614, 0.799, 15.328], [5.919, 0.377, 17.238], [1.638, 7.072, 16.756], [1.218, 4.257, 14.454], [4.983, 6.12, 12.537], [5.015, 8.647, 14.777], [3.064, 0.236, 11.591], [8.104, 2.888, 14.813], [3.009, 2.558, 14.693], [5.66, 5.261, 14.358], [1.134, 4.714, 12.263], [3.344, 8.085, 14.712], [2.828, 2.438, 16.416], [4.171, 2.264, 17.619], [3.934, 0.93, 13.483], [2.344, 4.098, 19.604], [5.102, 8.784, 18.007]]}, "notes_on_the_results": {"known_limit": "Where our DFT code holds a lanthanide's 4f shell in the core, it uses pslibrary's PAW files with an added f projector. That projector was set by agreement with VASP, so a repeat in VASP isn't wholly independent. "}, "run_times": ["melt and quench of 2 cells with the learned potential PET-MAD, 64 runs (164 atoms): 2,030 to 4,439 s each on 4 vCPUs (AMD EPYC, Intel Xeon).", "r²SCAN relaxation in our DFT code, 128 runs (164 atoms): 111 to 1,265 s each on 16 vCPUs (AMD EPYC, Intel Xeon).", "HSE06 single point in our DFT code, 4 runs (164 atoms): 467 to 897 s each on 16 vCPUs (AMD EPYC, Intel Xeon)."]}